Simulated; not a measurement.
{"material": "amorphous SiO₂/largely crystalline HfO₂ with an oxide layer of 75% Pm and 25% Eu", "family": "dipole layers between amorphous silica and largely crystalline hafnia", "design": {"dopant": "Eu", "codopant": "Pm", "share": 75}, "added_cations_1e14_per_cm2": {"Eu": 1.81, "Pm": 5.44}, "method": "Learned potentials made this structure. NEP89 quenched the two films, and PET-MAD relaxed them, and then, with every mass set to 25 u, melted the middle of the stack at 5000 K, held it at 3200 K for 4.5 ps, cooled it to 1400 K in 9 ps and then to 100 K, and relaxed it. r²SCAN in VASP at 420 eV (PAW, Γ point, dipole correction) then relaxed it for up to 12 steps, towards 0.12 eV/Å. Atoms tagged 0 stayed where the potentials put them, and those tagged 2 moved as one body. A threshold shift is the vacuum step of a blank, which is the same stack with a layer of HfO₂, less this stack's. The learned potential is poor for open 4f shells, so it melted Y in place of Eu, and only the DFT relaxation tells the two apart. There Eu is trivalent, with its 4f electrons held in the core, so their levels are left out of the gap. The learned potential is poor for open 4f shells, so it melted La in place of Pm, and only the DFT relaxation tells the two apart. There Pm is trivalent, with its 4f electrons held in the core, so their levels are left out of the gap. Our DFT code has no PAW file of Eu, Gd or Yb with 4f in the core, so VASP calculated these cells. The undoped ones are our DFT code's.", "check_against_measurements": "This method missed its check: for six elements, differences between mean shifts were 0.32 V off, where 0.25 was allowed and predicting no change gives 0.44. That supports a large change's direction, and not its size. The other quantities are unchecked. No measured shift was compared for Eu. No measured shift was compared for Pm.", "limits": "There is no silicon channel, gate metal or fixed charge, and the layer was put at the interface by hand. The potentials have no explicit long-range electrostatics. PET-MAD's energies favour large dipoles more than r²SCAN's do, so it probably exaggerates differences between layers. The slab's free faces can set its gap. The melt's height is fixed by an assumed volume for each oxide, which the added thickness mostly repeats.", "note": "This is one small glass. Its step scatters from glass to glass by 0.6 to 1.2 V, depending on the layer, so only the mean of many is a prediction. A state's shares are of its weight inside VASP's PAW spheres, and another division would give other shares.", "caution": "Some of these results are doubtful; see the notes after them.", "zero_of_the_shifts": "The blank only adds HfO₂ to HfO₂, which should shift nothing, yet its vacuum step lies 0.26 ± 0.05 V from that of the stack with no layer, for an unknown cause. So the zero of these shifts is unsure by about that much, and those from the blank were mostly more negative than the measured ones.", "threshold_shift_of_all_cells_V": {"mean": -0.5, "standard_error": 0.063, "cells": 128, "mean_from_the_stack_with_no_layer": -0.236}, "r2SCAN": {"vacuum_step_hafnia_less_silica_eV": -1.227, "slab_gap_eV": 4.089, "highest_filled_state_shares": {"Si": 0.0, "O": 0.94, "Hf": 0.0, "Pm": 0.05, "Eu": 0.0}, "lowest_empty_state_shares": {"Si": 0.0, "O": 0.14, "Hf": 0.83, "Pm": 0.01, "Eu": 0.01}, "threshold_shift_V": -0.614, "largest_force_left_eV_per_angstrom": 0.119, "dopants": {"Eu": {"effective_coordination_number": 5.76, "oxygen_bond_angstrom": 2.286, "share_of_its_oxygens_on_Si": 0.33, "share_of_its_oxygens_on_Hf": 0.75}, "Pm": {"effective_coordination_number": 5.04, "oxygen_bond_angstrom": 2.349, "share_of_its_oxygens_on_Si": 0.44, "share_of_its_oxygens_on_Hf": 0.6}}, "Si_O_Si_bridges": 40, "oxygens_on_one_Si": 16, "O_O_bonds": 0}, "structure_from_the_learned_potentials": {"cell_angstrom": [10.5, 10.5, 30.0], "elements": "Si O O O O Si Si O O O Si O Si O O Si Si O Si Si O O O O O O O Si O O Si O O O O O O O Si O Si Si O O Si O Si O O O O Si O O O O Si O O O Si O O Si O O Si O O Si Si Si O O O O Hf O O Hf Hf O O O O O Hf O O O O O Hf O O O Hf O O O O O O Hf O O Hf Hf Hf O O O O O Hf O O Hf Hf Hf O O Hf O O Hf O O O O Hf Hf O O Hf O Hf O Hf Hf O Hf Hf O Pm Pm O O O O O Eu O Pm Eu O O O Pm Pm O Pm O O", "tags": "11111010010010001101010101001101001111001001101010010010000111100101101111211121121112111212112221221111212212122111111222222121212211222212222211111111111111111111", "positions_angstrom": [[8.291, 4.741, 11.706], [6.696, 5.151, 11.662], [3.02, 8.828, 11.351], [2.196, 8.92, 16.775], [9.064, 3.217, 15.632], [1.683, 9.349, 6.186], [9.17, 7.0, 9.882], [3.358, 4.165, 8.782], [4.925, 0.256, 5.944], [9.119, 8.592, 10.52], [9.61, 0.079, 6.37], [5.833, 0.377, 8.41], [3.519, 1.993, 11.708], [0.012, 7.313, 9.062], [5.95, 8.423, 5.614], [5.747, 9.278, 8.68], [8.295, 1.917, 10.276], [2.413, 0.879, 12.176], [7.364, 8.308, 6.458], [6.509, 1.17, 12.408], [2.105, 6.207, 8.029], [2.537, 4.938, 15.491], [8.967, 1.576, 6.192], [0.605, 3.49, 12.646], [4.511, 8.769, 7.735], [5.372, 8.726, 10.152], [7.072, 8.589, 8.041], [4.584, 9.181, 6.141], [9.382, 0.775, 10.821], [4.917, 1.644, 12.5], [1.116, 0.447, 8.491], [3.119, 3.508, 12.089], [8.209, 4.13, 6.882], [3.106, 8.949, 5.463], [0.492, 9.561, 12.205], [6.666, 4.766, 16.733], [6.889, 1.332, 10.832], [1.475, 0.537, 18.632], [8.014, 2.541, 7.114], [8.266, 6.064, 8.783], [10.19, 9.832, 10.778], [0.682, 6.831, 7.658], [0.907, 7.991, 6.579], [2.736, 9.46, 13.87], [6.257, 6.361, 12.711], [1.533, 2.036, 8.476], [0.845, 9.029, 15.812], [8.243, 2.182, 8.686], [1.599, 4.923, 10.428], [2.145, 10.183, 7.498], [6.48, 2.259, 6.706], [2.168, 9.749, 12.402], [10.131, 0.107, 7.928], [10.202, 5.732, 7.002], [8.628, 4.565, 13.266], [7.892, 6.78, 6.289], [8.597, 5.654, 7.233], [3.987, 2.076, 7.516], [8.492, 9.428, 6.051], [9.22, 5.976, 11.127], [1.764, 4.457, 12.008], [3.683, 6.588, 10.014], [8.614, 3.376, 10.892], [5.31, 1.259, 7.148], [0.48, 10.253, 5.492], [3.609, 1.886, 10.091], [3.064, 2.584, 8.714], [1.019, 10.159, 9.887], [4.916, 7.148, 12.228], [2.675, 5.5, 9.349], [4.221, 7.818, 10.926], [2.529, 3.354, 15.859], [3.642, 2.302, 15.326], [7.203, 0.261, 20.826], [1.777, 9.363, 22.723], [5.281, 3.065, 18.692], [9.173, 6.973, 17.282], [7.485, 7.392, 12.718], [8.775, 9.363, 22.722], [2.307, 6.632, 16.564], [3.653, 4.34, 19.096], [3.527, 9.037, 24.536], [5.249, 5.619, 18.919], [4.766, 0.152, 17.49], [0.012, 2.575, 19.924], [1.772, 1.39, 22.522], [6.892, 4.379, 18.698], [1.61, 8.399, 19.688], [2.845, 3.138, 20.33], [5.276, 4.111, 22.722], [8.901, 0.239, 18.712], [8.777, 4.115, 22.725], [5.437, 6.845, 20.483], [1.001, 7.537, 15.135], [3.526, 1.344, 24.476], [0.025, 6.596, 24.487], [3.528, 10.476, 23.005], [0.215, 5.687, 16.865], [7.026, 6.595, 24.481], [1.777, 4.115, 22.72], [9.516, 7.861, 19.258], [7.198, 7.493, 17.653], [3.238, 0.179, 20.749], [0.039, 9.639, 18.983], [0.029, 3.785, 24.535], [7.167, 7.848, 20.552], [5.276, 7.89, 24.112], [0.025, 10.478, 23.006], [6.144, 6.75, 16.059], [7.025, 3.785, 24.537], [2.305, 5.866, 18.531], [0.025, 9.038, 24.535], [8.774, 1.391, 22.525], [2.964, 3.29, 17.467], [4.834, 2.041, 17.02], [3.528, 5.732, 20.85], [7.598, 1.994, 13.274], [8.788, 1.455, 20.359], [8.681, 6.507, 20.446], [8.775, 7.891, 24.113], [8.777, 6.642, 22.528], [3.527, 6.595, 24.484], [5.275, 2.639, 24.111], [5.274, 1.39, 22.526], [0.026, 1.345, 24.478], [1.743, 1.535, 20.456], [7.024, 9.036, 24.536], [4.764, 8.378, 19.531], [5.274, 6.638, 22.528], [0.05, 5.663, 20.851], [8.776, 2.64, 24.111], [1.775, 7.892, 24.116], [10.47, 0.098, 20.856], [7.034, 5.254, 20.768], [0.026, 5.23, 23.013], [5.277, 9.361, 22.72], [3.527, 5.228, 23.011], [7.027, 1.344, 24.483], [1.731, 6.606, 20.389], [7.027, 5.227, 23.01], [1.775, 6.642, 22.531], [1.776, 2.64, 24.108], [7.027, 10.478, 23.009], [3.526, 3.786, 24.536], [10.144, 3.43, 17.718], [6.794, 9.555, 18.918], [8.011, 2.779, 19.027], [6.455, 10.192, 13.06], [8.507, 6.885, 15.407], [1.724, 5.776, 12.892], [4.232, 6.963, 16.483], [7.146, 3.642, 14.781], [8.72, 5.397, 18.653], [0.035, 5.433, 14.345], [3.243, 9.672, 18.777], [0.158, 10.2, 14.952], [6.254, 8.612, 15.251], [10.168, 8.789, 17.017], [8.22, 8.874, 14.057], [4.7, 10.176, 14.709], [1.033, 2.836, 15.673], [10.144, 1.903, 13.953], [6.039, 5.717, 14.208], [6.248, 1.847, 15.771]]}, "structure_after_r2SCAN": {"cell_angstrom": [10.5, 10.5, 30.0], "elements": "Si O O O O Si Si O O O Si O Si O O Si Si O Si Si O O O O O O O Si O O Si O O O O O O O Si O Si Si O O Si O Si O O O O Si O O O O Si O O O Si O O Si O O Si O O Si Si Si O O O O Hf O O Hf Hf O O O O O Hf O O O O O Hf O O O Hf O O O O O O Hf O O Hf Hf Hf O O O O O Hf O O Hf Hf Hf O O Hf O O Hf O O O O Hf Hf O O Hf O Hf O Hf Hf O Hf Hf O Pm Pm O O O O O Eu O Pm Eu O O O Pm Pm O Pm O O", "tags": "11111010010010001101010101001101001111001001101010010010000111100101101111211121121112111212112221221111212212122111111222222121212211222212222211111111111111111111", "positions_angstrom": [[8.22, 4.789, 11.684], [6.636, 5.24, 11.652], [2.973, 8.885, 11.354], [1.867, 9.019, 16.673], [8.733, 3.317, 15.643], [1.683, 9.349, 6.186], [9.16, 7.028, 9.875], [3.358, 4.165, 8.782], [4.925, 0.256, 5.944], [9.118, 8.622, 10.488], [9.61, 0.079, 6.37], [5.833, 0.377, 8.41], [3.482, 2.115, 11.733], [0.012, 7.313, 9.062], [5.95, 8.423, 5.614], [5.747, 9.278, 8.68], [8.256, 1.933, 10.276], [2.463, 0.929, 12.186], [7.364, 8.308, 6.458], [6.43, 1.232, 12.406], [2.105, 6.207, 8.029], [2.076, 5.018, 15.41], [8.967, 1.576, 6.192], [0.501, 3.567, 12.767], [4.511, 8.769, 7.735], [5.34, 8.754, 10.148], [7.072, 8.589, 8.041], [4.584, 9.181, 6.141], [9.348, 0.805, 10.814], [4.919, 1.908, 12.532], [1.116, 0.447, 8.491], [3.002, 3.599, 12.134], [8.209, 4.13, 6.882], [3.106, 8.949, 5.463], [0.482, 9.62, 12.2], [6.305, 4.889, 16.668], [6.848, 1.347, 10.839], [1.044, 0.716, 18.533], [8.014, 2.541, 7.114], [8.266, 6.064, 8.783], [10.171, 9.868, 10.787], [0.682, 6.831, 7.658], [0.907, 7.991, 6.579], [2.65, 9.556, 13.908], [6.194, 6.487, 12.664], [1.533, 2.036, 8.476], [0.516, 9.153, 15.71], [8.243, 2.182, 8.686], [1.571, 4.936, 10.426], [2.145, 10.183, 7.498], [6.48, 2.259, 6.706], [2.139, 9.817, 12.413], [10.131, 0.107, 7.928], [10.202, 5.732, 7.002], [8.527, 4.602, 13.256], [7.892, 6.78, 6.289], [8.597, 5.654, 7.233], [3.987, 2.076, 7.516], [8.492, 9.428, 6.051], [9.178, 6.007, 11.133], [1.632, 4.53, 12.041], [3.653, 6.622, 9.999], [8.519, 3.41, 10.89], [5.31, 1.259, 7.148], [0.48, 10.253, 5.492], [3.611, 1.958, 10.122], [3.064, 2.584, 8.714], [1.004, 10.191, 9.896], [4.828, 7.204, 12.201], [2.675, 5.5, 9.349], [4.156, 7.874, 10.902], [2.166, 3.447, 15.846], [3.292, 2.406, 15.294], [6.788, 0.471, 20.71], [1.36, 9.612, 22.604], [4.939, 3.25, 18.68], [8.852, 7.144, 17.212], [7.408, 7.53, 12.67], [8.358, 9.612, 22.603], [1.994, 6.768, 16.466], [3.311, 4.526, 19.04], [3.11, 9.286, 24.417], [4.887, 5.815, 18.827], [4.515, 0.361, 17.399], [-0.405, 2.755, 19.782], [1.355, 1.639, 22.403], [6.522, 4.569, 18.633], [1.205, 8.574, 19.612], [2.387, 3.357, 20.215], [4.859, 4.36, 22.603], [8.473, 0.368, 18.618], [8.36, 4.364, 22.606], [5.048, 7.041, 20.379], [0.663, 7.667, 15.026], [3.108, 1.593, 24.357], [-0.392, 6.845, 24.368], [3.11, 10.725, 22.886], [-0.148, 5.83, 16.776], [6.609, 6.844, 24.362], [1.36, 4.364, 22.601], [9.119, 8.058, 19.169], [6.87, 7.643, 17.592], [2.815, 0.414, 20.658], [-0.359, 9.823, 18.9], [-0.389, 4.034, 24.416], [6.779, 8.037, 20.452], [4.858, 8.14, 23.993], [-0.392, 10.727, 22.887], [5.844, 6.901, 15.988], [6.607, 4.034, 24.418], [1.963, 6.05, 18.427], [-0.392, 9.288, 24.416], [8.356, 1.64, 22.406], [2.736, 3.497, 17.4], [4.544, 2.255, 16.964], [3.145, 5.944, 20.751], [7.599, 1.931, 13.299], [8.372, 1.633, 20.219], [8.289, 6.703, 20.343], [8.358, 8.14, 23.994], [8.36, 6.891, 22.409], [3.11, 6.844, 24.365], [4.858, 2.888, 23.992], [4.856, 1.639, 22.406], [-0.392, 1.594, 24.359], [1.309, 1.741, 20.344], [6.607, 9.285, 24.417], [4.43, 8.581, 19.429], [4.856, 6.887, 22.409], [-0.35, 5.884, 20.755], [8.359, 2.889, 23.992], [1.358, 8.141, 23.997], [10.055, 0.31, 20.75], [6.646, 5.467, 20.675], [-0.391, 5.479, 22.894], [4.86, 9.61, 22.601], [3.11, 5.478, 22.892], [6.609, 1.593, 24.364], [1.341, 6.782, 20.274], [6.609, 5.476, 22.891], [1.357, 6.891, 22.412], [1.359, 2.889, 23.989], [6.61, 10.727, 22.89], [3.108, 4.035, 24.417], [9.715, 3.673, 17.642], [6.451, 9.665, 18.878], [7.645, 2.967, 18.885], [6.199, 10.272, 13.054], [8.19, 7.072, 15.359], [1.509, 5.899, 12.847], [3.91, 6.991, 16.368], [6.85, 3.752, 14.679], [8.362, 5.572, 18.569], [-0.168, 5.601, 14.266], [2.887, 9.884, 18.658], [-0.21, 10.315, 14.844], [5.948, 8.78, 15.253], [9.861, 8.941, 16.94], [7.893, 9.016, 14.103], [4.542, 10.437, 14.706], [0.689, 2.843, 15.837], [9.876, 2.08, 14.062], [5.894, 5.878, 14.16], [5.864, 1.945, 15.622]]}, "notes_on_the_results": {"known_limit": "Where our DFT code holds a lanthanide's 4f shell in the core, it uses pslibrary's PAW files with an added f projector. That projector was set by agreement with VASP, so a repeat in VASP isn't wholly independent. "}, "run_times": ["melt and quench of 2 cells with the learned potential PET-MAD, 64 runs (164 atoms): 1,916 to 7,999 s each on 4 vCPUs (AMD EPYC, Intel Xeon).", "r²SCAN relaxation in VASP, 128 runs (164 atoms): 861 to 7,116 s each on 16 vCPUs (AMD EPYC, Intel Xeon).", "HSE06 single point in VASP, 4 runs (164 atoms): 1,146 to 2,007 s each on 16 vCPUs (AMD EPYC)."]}